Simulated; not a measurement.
{"formula": "Cu2CdSnS4", "space_group": "I-42m", "property": "point defect", "of": {"defect": "Cu on Sn's site"}, "method": {"name": "HSE06 supercell at one k-point, with the atoms relaxed from where r²SCAN left them after a search in PBEsol, and corrected for its size, with r²SCAN's changes of energy in a larger supercell of 128 atoms", "program": "VASP 6.6.1, with our DFT code for the band gap and the permittivities, our DFT code for the step to the valence-band top and the gap's change on relaxing, and pydefect 0.10.1 for the correction", "known_error": "This sort of defect wasn't checked systematically, but donors' levels deeper than 0.1 eV were 0.3 eV from measured ones on average, and anion vacancies' 0.5 eV; those tests had no larger supercell and no relaxation in the hybrid. Any check of this hybrid's levels against measurement, here or in the notes, used r²SCAN's step from the supercell's highest filled level to the valence-band top. None was repeated with the hybrid's own step, which is used here. That step is calculated in our DFT code, and is taken to be the same in VASP."}, "notes": ["Charges from +1 to −3 were calculated, in a supercell of 48 atoms whose images lie 10.4 Å apart. There, at one mean-value k-point, away from Γ, VASP relaxed 16 defect structures with PBEsol, and then, with r²SCAN, the best at each charge that the defect held. A relaxation stops, often at its first step in the second functional, once it is predicted to gain under 4 meV more in the first or 8 meV in the second, and that gain is counted. One that runs out of steps may have up to 50 meV left. The size correction (after Kumagai and Oba) uses a static permittivity of 11.6 to 11.7 by axis, from our DFT code's perturbation theory with r²SCAN. That functional gives this crystal a direct gap of only 0.29 eV, so the permittivity is a rough one, from a coarse k-mesh that avoids the points of high symmetry.", "Where Cu has a partly filled d or f shell, its levels are less sure, since its starting structures and spins are r²SCAN's, and a hybrid too can misplace such a shell.", "Each charge's spin was chosen in PBEsol, at a k-point that splits degenerate levels, so a higher one may be the true one. Only the nearest neighbours are listed, so longer bonds may be left out.", "The remaining notes are on the crystal's structure and ground state.", "r²SCAN puts Cu's and Ag's filled d levels too high, so such a compound's gap is typically 0.6 to 1.1 eV too narrow, and can close."], "caution": "Some of these results are doubtful; see the notes after them.", "values": {"host_band_gap_eV": 1.21, "stable_charges": [0, -1, -2], "further_charges_may_be_stable": true, "transition_levels": [{"charges": "0/-1", "above_valence_band_eV": null, "below_conduction_band_eV": null}, {"charges": "-1/-2", "above_valence_band_eV": 0.71, "below_conduction_band_eV": 0.49}], "capture_of_a_carrier": {"charge_before": -2, "captures": "hole", "zero_phonon_line_eV": 0.71, "relaxation_energy_eV": 0.09, "mean_phonon_energy_meV": null, "huang_rhys_factor": null, "classical_barrier_to_nonradiative_capture_eV": null, "emission_peak_if_radiative_eV": 0.63, "emission_width_at_300_K_eV": 0.16}}, "structure": {"cell": {"a": 5.582, "c": 10.882}, "sites": [["Cu", "4d", 0, 0.5, 0.25], ["Cd", "2a", 0, 0, 0], ["Sn", "2b", 0, 0, 0.5], ["S", "8i", 0.2416, 0.2416, 0.3603]], "relaxed_in": "r²SCAN", "starting_structure": "a calculated one from the Materials Project"}, "ground_state": {"method": "r²SCAN", "program": "our DFT code", "energy_above_hull_meV_per_atom": 6, "magnetic_order": "none"}, "notes_on_the_results": {"notes": ["VASP then relaxed the perfect cell and five of the defect's structures in HSE06, on the same lattice. The perfect cell's atoms moved by up to 0.04 Å, which gained 0.15 eV, and the defect's structures were given the same moves beforehand. The valence-band top is the perfect cell's highest level, moved by HSE06's own step from its k-point to the true top. The gap of 1.21 eV is HSE06's by our DFT code on r²SCAN's structure, plus the 0.14 eV by which relaxing widened it in the crystal's own cell. These values leave out spin–orbit coupling, which narrows the ground state's gap by 0.03 eV. The step from the perfect cell's highest filled level to the valence-band top is 0.17 eV, by two HSE06 runs in our DFT code: the relaxed perfect supercell at its one k-point, and the crystal's own cell on a k-mesh, with its atoms given that part of the supercell's moves which keeps the crystal's symmetry. Having only one k-point shifts that level, usually downwards through the exact exchange, and counting the step from it cancels that error.", "A carrier is widely spread in the hybrid. In so small a cell its exchange with itself and the size correction then make its level too deep, so that isn't settled. In our tests such acceptors came out 0.15 to 0.35 eV deeper than measured.", "A charge of +1 isn't counted, since its last carriers are probably the band's own, which only so small a cell holds near the defect.", "With r²SCAN, VASP also relaxed the states that are stable or nearly so in a larger supercell, of 128 atoms whose images lie 15.6 Å apart, and corrected them likewise. That changed their energies by −0.08 eV at +1, +0.07 eV at 0, +0.06 eV at −1 and 0.00 eV at −2. HSE06 wasn't run in that cell, and its energies at those charges are given the same changes.", "As the Fermi level rises through the gap, the defect's charge seems to go from +1 to 0, then −1, then −2. (+1/0) isn't settled, and came out 0.07 eV above the valence-band top and 1.13 eV below the conduction-band bottom. (0/−1) isn't settled, and came out 0.27 eV above the valence-band top and 0.94 eV below the conduction-band bottom. (−1/−2) lies 0.71 eV above the valence-band top and 0.49 eV below the conduction-band bottom.", "At a charge of −2, with one unpaired electron and 45% of the atoms' spin on one Cu, it has 4 S at 2.29 to 2.33 Å, where Sn had 4 S at 2.42 Å. At a charge of −1, with two unpaired electrons and 31% of the atoms' spin on one Cu and one S, it has 4 S at 2.28 to 2.31 Å, where Sn had 4 S at 2.42 Å. At a charge of 0, with one unpaired electron and 36% of the atoms' spin on one Cu and one S, it has 4 S at 2.29 Å, where Sn had 4 S at 2.42 Å. At a charge of +1, with two unpaired electrons, it has 4 S at 2.29 Å, where Sn had 4 S at 2.42 Å.", "The defect's own relaxation in HSE06 gained 0.04 eV at +1, 0.04 eV at 0, 0.04 eV at −1, 0.06 eV at −2 and 0.08 eV at −3. At a charge of +1 a carrier has a wide orbital, which in so small a cell gains up to 0.13 eV too much by exchange with itself, so it may be bound that much less.", "At a charge of −2 the defect can capture a hole from the valence-band top, which frees 0.71 eV. The atoms then move, by 1.7 amu^½ Å in mass-weighted distance, and give 0.09 eV to phonons, so the emission peaks at 0.63 eV. Of that relaxation, 0.05 eV is the correction for the cell's size, mostly for the ions' polarisation beyond it. The motion and its forces are only those within the cell. They relax too little within the cell for the phonons' energy to be told from noise, but by a classical estimate the band is 0.16 eV wide at half its height at 300 K. As it came, that energy is 23 meV, for a Huang–Rhys factor of 3.9, which is only for information. The two states' parabolas cross 1.1 eV up, which is the classical barrier to capture without light. Any error in HSE06's gap passes into these energies. With so little relaxation the barrier can't be told from noise either. In our one test, HSE06 put the emission of C in GaN 0.6 eV too low."]}, "run_times": {"this_property": ["Our DFT code, HSE06 single point with band energies (8 atoms, 5×5×5 k-mesh, bands at 2 k-points): 56 s on 16 vCPUs (AMD EPYC).", "Our DFT code, r²SCAN single point with band energies (8 atoms, 147 k-points, bands at 4 k-points): 10 s on 4 vCPUs (AMD EPYC).", "Our DFT code, r²SCAN DFPT permittivity and Born charges with their ground state (8 atoms, 75 k-points): 9.0 min on 4 vCPUs (AMD EPYC).", "Our DFT code, r²SCAN DFPT Γ-point phonons with their ground state (8 atoms, 75 k-points): 8.0 min on 16 vCPUs (AMD EPYC).", "pydefect, finite-size charge corrections, 26 runs: 2 to 3 s each on 4 vCPUs (AMD EPYC), summing to 58 s.", "Our DFT code, HSE06 single point of the perfect supercell for the step to the valence-band top (48 atoms, 1 k-point): 1.8 min on 16 vCPUs (Intel Xeon).", "Our DFT code, HSE06 single point with band edges, on the relaxed atoms, for the step to the valence-band top (8 atoms, 125 k-points): 90 s on 16 vCPUs (Intel Xeon).", "Our DFT code, HSE06 single point with band edges for the step to the valence-band top (8 atoms, 125 k-points): 28 s on 16 vCPUs (Intel Xeon).", "Its runs, timed or not, include those on the perfect crystal, and the semilocal search for the defect's structures."]}}